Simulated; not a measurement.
{"formula": "SrLa2S2F4", "space_group": "I4/mmm", "property": "point defect", "of": {"defect": "F on S's site"}, "method": {"name": "r²SCAN supercell at one k-point, searched from several starting structures in PBEsol, relaxed in VASP, given its energies by single points in our DFT code, corrected for its size, and set against HSE06's band edges", "program": "VASP 6.6.1 for the supercells' structures, with our DFT code for their energies, our DFT code for the band edges and the permittivity, and pydefect 0.10.1 for the correction", "known_error": "This sort of defect wasn't checked systematically, but donors' levels deeper than 0.1 eV were 0.4 eV from measured ones on average, and anion vacancies' 0.6 eV; formation energies were 0.5 eV off for Schottky and Frenkel pairs, nearly all in halides, and a like calculation of neutral oxygen vacancies was 0.8 eV off. All those tests but the oxygen vacancies' had VASP's energies for the supercells, and not our DFT code's. The cells weren't relaxed again in our DFT code, which would usually change the energies only slightly."}, "notes": ["Charges from +1 to −1 were calculated, in a supercell of 81 atoms whose images lie 12.2 Å apart. There, at one mean-value k-point, away from Γ, VASP relaxed ten defect structures with PBEsol, and then, with r²SCAN, the best at each charge that the defect held. A relaxation stops, often at its first step in the second functional, once it is predicted to gain under 4 meV more in the first or 8 meV in the second, and that gain is counted. One that runs out of steps may have up to 50 meV left. The size correction (after Kumagai and Oba) uses a static permittivity of 11.3 to 14.9 by axis.", "The remaining notes are on the crystal's structure and ground state.", "The gap in r²SCAN is typically 20 to 30% too narrow, by our tests."], "caution": "Some of these results are doubtful; see the notes after them.", "structure": {"cell": {"a": 4.062, "c": 19.747}, "sites": [["Sr", "2a", 0, 0, 0], ["La", "4e", 0, 0, 0.345], ["S", "4e", 0, 0, 0.1966], ["F", "8g", 0, 0.5, 0.0726]], "relaxed_in": "r²SCAN", "starting_structure": "a calculated one, made by putting other elements into a structure from the Materials Project or the Crystallography Open Database and relaxing it with the learned potential PET-OMat"}, "values": {"host_band_gap_eV": 2.75, "stable_charges": [1, 0], "further_charges_may_be_stable": true, "transition_levels": [{"charges": "+1/0", "above_valence_band_eV": 2.7, "below_conduction_band_eV": 0.04, "kind": "shallow donor"}], "formation_energy_with_fermi_level_at_valence_band_top_eV": {"+1": -1.97, "0": 0.74}, "formation_energy_with_fermi_level_in_mid_gap_eV": -0.59, "growth_for_these_energies": {"favours_the_defect": "most", "chemical_potentials_from_elements_at_0_K_eV": {"F": -5.5, "S": -3.35}, "in_equilibrium_with": ["solid LaSF from the Materials Project", "solid LaS from the Materials Project", "solid La₂SF₄ from OQMD"]}, "opposite_growth": {"chemical_potentials_from_elements_at_0_K_eV": {"F": -3.9, "S": 0.0}, "in_equilibrium_with": ["elemental S", "solid SrF₂ from the Materials Project", "solid SrS from the Materials Project"], "adds_to_formation_energy_eV": 1.74}}, "ground_state": {"method": "r²SCAN", "program": "our DFT code", "energy_above_hull_meV_per_atom": 1, "magnetic_order": "none"}, "notes_on_the_results": {"notes": ["Aligned by the mean electrostatic potential, HSE06's valence-band top lies 0.33 eV below r²SCAN's, and its conduction-band bottom 0.18 eV above r²SCAN's, whose gap is 2.24 eV with the supercell's settings. Unless it is said below, a deep level stays put while those edges move, so its depth changes by that edge's shift.", "The formation energies and levels are from single points in our DFT code with r²SCAN, at the same k-point, on the structures that VASP relaxed: the perfect cell's and the defect's at a charge of +1. The elements' energies are our DFT code's too, as the chemical potentials are. The structures, the spins, the orbitals that decide which states count and the band masses are VASP's. So are r²SCAN's own gap and band edges above.", "The level (+1/0) is shallow: no deeper state of its electron was found by a search that began in PBEsol, and a hydrogen-like model with a calculated band mass of 0.58 free-electron masses binds it by roughly 0.042 eV.", "At a charge of +1, it has 2 La at 2.56 Å, 4 F at 2.72 to 3.27 Å and 2 S at 3.37 Å, where S had 5 La at 2.93 to 2.99 Å, 4 F at 3.18 Å and 4 S at 3.56 Å (of which 3 La are now 3.24 to 3.39 Å away and 2 S are now 3.85 Å away), and lies 0.5 Å off the site.", "Much of the conduction-band bottom lies on La, whose 4f levels r²SCAN misplaces, so the defect's levels are less sure than usual. At a charge of −1 the extra electrons spread widely from each of the search's usual starting structures that settled in PBEsol, whose conduction band lies too low. So four distorted starting structures were relaxed again at a k-point where that band lies 0.61 eV higher. None gave a settled structure with those electrons localised in the gap. A DX centre isn't ruled out.", "F₂ is taken as no richer than at 1000 K and 1 bar, and all else is at 0 K. With the Fermi level less than 1.97 eV above the valence-band top its energy is below zero, so it would form until it had pushed the Fermi level back.", "Only the nearest neighbours are listed, so longer bonds may be left out. HSE06 often makes so wide a gap too narrow, by a few tenths of an eV or, in the widest, by over 2 eV, so levels may lie further from one edge or both than is given, and one just inside the true gap may be missed. The edges' error also passes into the formation energies of charged states, and of those with a shallow or localised carrier."]}, "run_times": {"this_property": ["Our DFT code, r²SCAN single point (9 atoms, 64 k-points): 6 s on 4 vCPUs (Intel Xeon).", "Our DFT code, HSE06 single point with band energies (9 atoms, 64 k-points, bands at 1 k-point): 9.2 min on 16 vCPUs (Intel Xeon).", "Our DFT code, r²SCAN single point with band energies (9 atoms, 147 k-points, bands at 4 k-points): 8 s on 4 vCPUs (Intel Xeon).", "Our DFT code, r²SCAN DFPT Γ-point phonons, permittivity and Born charges with their ground state (9 atoms, 100 k-points, further k-points of its own for the field's response): 20 s on 16 vCPUs (AMD EPYC).", "pydefect, finite-size charge corrections, 10 runs: 2 to 3 s each on 4 vCPUs, summing to 22 s.", "Our DFT code, r²SCAN single point, 2 runs (81 atoms, 1 k-point): 49 s and 85 s (charged cell) on 4 vCPUs (Intel Xeon).", "Its runs, timed or not, include those on the perfect crystal, and any on an element, but not those behind its hull of competing phases."]}}